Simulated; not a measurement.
{"material": "amorphous SiO₂/largely crystalline HfO₂ with an oxide layer of 75% Na and 25% Mo", "family": "dipole layers between amorphous silica and largely crystalline hafnia", "design": {"dopant": "Na", "codopant": "Mo", "share": 25}, "added_cations_1e14_per_cm2": {"Mo": 1.81, "Na": 5.44}, "method": "Learned potentials made this structure. NEP89 quenched the two films, and PET-MAD relaxed them, and then, with every mass set to 25 u, melted the middle of the stack at 5000 K, held it at 3200 K for 4.5 ps, cooled it to 1400 K in 9 ps and then to 100 K, and relaxed it. r²SCAN at 500 eV (PAW, Γ point, dipole correction) then relaxed it for up to 12 steps, towards 0.12 eV/Å. Atoms tagged 0 stayed where the potentials put them, and those tagged 2 moved as one body. The undoped stacks' and crystalline oxides' values were calculated beforehand in the DFT code, with the same PAW files. A threshold shift is the vacuum step of a blank, which is the same stack with a layer of HfO₂, less this stack's.", "check_against_measurements": "This method missed its check: for six elements, differences between mean shifts were 0.32 V off, where 0.25 was allowed and predicting no change gives 0.44. That supports a large change's direction, and not its size. The other quantities are unchecked. No measured shift was compared for Mo. No measured shift was compared for Na.", "limits": "There is no silicon channel, gate metal or fixed charge, and the layer was put at the interface by hand. The potentials have no explicit long-range electrostatics. PET-MAD's energies favour large dipoles more than r²SCAN's do, so it probably exaggerates differences between layers. The slab's free faces can set its gap. The melt's height is fixed by an assumed volume for each oxide, which the added thickness mostly repeats.", "note": "This is one small glass. Its step scatters from glass to glass by 0.6 to 1.2 V, depending on the layer, so only the mean of many is a prediction. A state's shares are as the DFT code divides it among the atoms, and another division would give other shares.", "zero_of_the_shifts": "The blank only adds HfO₂ to HfO₂, which should shift nothing, yet its vacuum step lies 0.26 ± 0.05 V from that of the stack with no layer, for an unknown cause. So the zero of these shifts is unsure by about that much, and those from the blank were mostly more negative than the measured ones.", "threshold_shift_of_all_cells_V": {"mean": -1.388, "standard_error": 0.07, "cells": 127, "mean_from_the_stack_with_no_layer": -1.122}, "r2SCAN": {"vacuum_step_hafnia_less_silica_eV": -0.375, "slab_gap_eV": 3.747, "highest_filled_state_shares": {"Si": 0.0, "O": 0.95, "Hf": 0.05, "Na": 0.0, "Mo": 0.0}, "lowest_empty_state_shares": {"Si": 0.01, "O": 0.38, "Hf": 0.03, "Na": 0.01, "Mo": 0.56}, "threshold_shift_V": -1.646, "largest_force_left_eV_per_angstrom": 0.071, "dopants": {"Mo": {"effective_coordination_number": 3.86, "oxygen_bond_angstrom": 1.775, "share_of_its_oxygens_on_Si": 0.25, "share_of_its_oxygens_on_Hf": 0.25}, "Na": {"effective_coordination_number": 3.99, "oxygen_bond_angstrom": 2.4, "share_of_its_oxygens_on_Si": 0.67, "share_of_its_oxygens_on_Hf": 0.22}}, "Si_O_Si_bridges": 43, "oxygens_on_one_Si": 10, "O_O_bonds": 0}, "structure_from_the_learned_potentials": {"cell_angstrom": [10.5, 10.5, 29.0], "elements": "Si O O Si O O Si O O O O O O O O O O O Si Si O Si O O O O Si Si O O Si O O Si Si O Si O Si Si O O O O Si Si O O O O O O O Si Si O O O Si Si Si O O Si O O O Si O O O Si O Hf Hf O Hf O O O Hf O O Hf O O O O O O Hf Hf Hf O O O O Hf O Hf Hf O O Hf Hf O O Hf O Hf Hf O Hf O Hf O Hf O O O O O Hf O O Hf O O O Hf O O O O O O O O O O O Hf O Hf O Na O O O O O Na Mo Na O O Na Mo Na O Na", "tags": "11011001011100100110111101100100010001010000011110010010001101101000101011122212211221222112121122221112122112222112111122112212112121122122111211111111111111111", "positions_angstrom": [[3.02, 9.095, 11.225], [3.525, 6.653, 9.891], [6.627, 9.704, 5.531], [1.806, 8.859, 16.012], [2.786, 7.579, 16.216], [6.718, 4.893, 7.725], [4.509, 2.993, 8.438], [5.884, 2.944, 9.322], [7.6, 8.615, 7.823], [1.893, 9.665, 17.45], [5.498, 5.962, 11.552], [8.104, 10.292, 9.981], [5.556, 5.339, 5.388], [1.045, 4.351, 6.049], [3.948, 9.685, 9.979], [8.348, 3.036, 8.388], [1.243, 9.675, 5.662], [7.494, 4.954, 10.174], [8.476, 6.736, 13.716], [0.204, 8.68, 6.438], [3.612, 7.781, 12.045], [9.319, 0.692, 10.772], [2.846, 10.209, 12.336], [8.675, 8.337, 14.098], [4.457, 6.346, 7.507], [7.34, 3.36, 13.642], [3.934, 6.334, 11.414], [7.862, 9.688, 6.608], [9.864, 2.401, 6.351], [0.185, 10.493, 10.176], [4.021, 10.445, 8.548], [7.293, 3.114, 5.94], [2.915, 6.08, 5.415], [0.611, 3.045, 9.978], [3.371, 5.82, 8.57], [4.822, 3.277, 6.859], [7.117, 3.914, 8.969], [9.197, 0.734, 12.335], [1.555, 5.878, 6.304], [6.971, 6.302, 10.964], [3.652, 4.265, 8.988], [3.831, 10.454, 5.427], [1.917, 5.953, 7.885], [3.85, 1.557, 8.637], [6.113, 4.17, 6.386], [1.833, 3.954, 11.875], [6.927, 7.675, 10.082], [1.382, 3.562, 13.326], [9.74, 2.256, 10.332], [1.891, 1.73, 6.28], [5.171, 9.845, 7.566], [0.602, 4.519, 10.815], [8.015, 0.734, 7.096], [0.844, 2.901, 6.785], [9.21, 8.738, 15.627], [9.223, 9.119, 5.93], [2.683, 10.059, 7.712], [0.941, 3.118, 8.398], [0.354, 8.991, 9.644], [7.995, 8.722, 9.44], [2.395, 0.167, 6.225], [3.057, 5.067, 11.969], [2.111, 9.776, 14.721], [8.362, 2.306, 6.917], [1.618, 8.454, 10.507], [4.749, 7.971, 5.508], [0.517, 7.113, 6.047], [4.431, 6.442, 5.893], [9.479, 8.116, 9.954], [0.293, 8.938, 8.046], [1.929, 2.591, 10.888], [5.069, 9.499, 5.967], [10.248, 7.225, 19.981], [6.376, 1.965, 19.423], [9.042, 0.47, 17.976], [3.581, 9.073, 21.793], [4.698, 7.324, 22.082], [6.063, 0.322, 23.554], [2.447, 5.341, 17.83], [3.579, 5.578, 21.793], [4.696, 0.323, 22.079], [7.364, 7.48, 19.511], [10.26, 2.121, 17.913], [7.362, 9.067, 23.182], [3.581, 2.076, 21.791], [2.153, 7.446, 19.287], [8.831, 5.57, 21.793], [6.107, 2.068, 21.595], [8.506, 0.317, 23.604], [4.049, 0.353, 16.015], [8.943, 7.129, 18.319], [2.113, 9.072, 23.186], [1.095, 5.54, 19.44], [3.257, 3.825, 23.605], [5.32, 9.906, 13.748], [10.21, 3.839, 19.896], [8.506, 3.816, 23.603], [4.696, 3.826, 22.079], [8.51, 7.319, 23.61], [7.358, 2.067, 23.18], [3.644, 0.439, 18.052], [7.385, 10.484, 19.129], [4.961, 3.838, 19.968], [2.11, 2.074, 23.181], [3.658, 7.114, 17.999], [0.814, 3.824, 23.555], [8.832, 9.067, 21.793], [0.965, 9.163, 19.439], [4.962, 2.1, 18.037], [9.95, 7.319, 22.085], [9.946, 3.819, 22.08], [0.861, 9.062, 21.602], [7.361, 5.568, 23.182], [2.237, 0.295, 19.625], [6.015, 9.025, 19.523], [3.262, 7.326, 23.612], [1.102, 2.071, 19.454], [8.356, 7.733, 16.536], [8.514, 3.884, 16.096], [4.94, 0.33, 19.919], [6.109, 9.065, 21.598], [6.069, 7.319, 23.556], [3.68, 3.779, 18.394], [2.254, 3.809, 19.836], [6.064, 3.822, 23.554], [2.11, 5.574, 23.185], [4.646, 8.995, 18.024], [0.857, 2.067, 21.597], [4.876, 7.23, 19.943], [8.868, 3.781, 18.247], [6.108, 5.569, 21.597], [5.514, 3.973, 15.663], [0.858, 5.568, 21.6], [2.48, 2.178, 17.876], [9.849, 9.044, 18.241], [3.256, 0.325, 23.604], [8.83, 2.066, 21.79], [7.746, 2.076, 17.901], [0.819, 7.318, 23.56], [0.815, 0.324, 23.555], [10.182, 0.423, 19.892], [6.304, 5.539, 19.486], [4.941, 5.519, 17.974], [9.946, 0.318, 22.08], [7.447, 3.734, 19.746], [1.074, 0.997, 12.83], [0.29, 8.279, 15.736], [8.021, 6.64, 12.134], [7.71, 5.486, 18.037], [10.245, 5.538, 17.916], [3.802, 1.78, 13.703], [9.579, 3.55, 13.102], [7.112, 4.3, 15.068], [10.378, 6.552, 11.552], [7.198, 6.085, 14.543], [8.942, 10.292, 16.005], [0.616, 5.85, 15.706], [3.826, 0.136, 14.212], [3.514, 3.811, 14.408], [9.8, 5.88, 13.825], [7.597, 0.055, 13.713]]}, "structure_after_r2SCAN": {"cell_angstrom": [10.5, 10.5, 29.0], "elements": "Si O O Si O O Si O O O O O O O O O O O Si Si O Si O O O O Si Si O O Si O O Si Si O Si O Si Si O O O O Si Si O O O O O O O Si Si O O O Si Si Si O O Si O O O Si O O O Si O Hf Hf O Hf O O O Hf O O Hf O O O O O O Hf Hf Hf O O O O Hf O Hf Hf O O Hf Hf O O Hf O Hf Hf O Hf O Hf O Hf O O O O O Hf O O Hf O O O Hf O O O O O O O O O O O Hf O Hf O Na O O O O O Na Mo Na O O Na Mo Na O Na", "tags": "11011001011100100110111101100100010001010000011110010010001101101000101011122212211221222112121122221112122112222112111122112212112121122122111211111111111111111", "positions_angstrom": [[2.968, 9.074, 11.211], [3.505, 6.677, 9.87], [6.627, 9.704, 5.531], [1.455, 8.365, 15.979], [2.302, 6.996, 16.223], [6.718, 4.893, 7.725], [4.509, 2.993, 8.438], [5.884, 2.943, 9.312], [7.6, 8.615, 7.823], [1.484, 9.158, 17.422], [5.432, 5.894, 11.474], [8.074, 10.256, 9.997], [5.556, 5.339, 5.388], [1.045, 4.351, 6.049], [3.916, 9.705, 9.99], [8.348, 3.036, 8.388], [1.243, 9.675, 5.662], [7.493, 4.942, 10.157], [8.173, 6.452, 13.729], [0.204, 8.68, 6.438], [3.622, 7.787, 12.029], [9.287, 0.654, 10.793], [2.657, 10.129, 12.338], [8.31, 8.049, 14.114], [4.457, 6.346, 7.507], [7.15, 2.994, 13.53], [3.887, 6.337, 11.393], [7.862, 9.688, 6.608], [9.864, 2.401, 6.351], [0.143, 10.438, 10.206], [4.021, 10.445, 8.548], [7.293, 3.114, 5.94], [2.915, 6.08, 5.415], [0.564, 3.049, 9.967], [3.371, 5.82, 8.57], [4.822, 3.277, 6.859], [7.117, 3.914, 8.969], [9.147, 0.722, 12.354], [1.555, 5.878, 6.304], [6.904, 6.267, 10.92], [3.652, 4.265, 8.988], [3.831, 10.454, 5.427], [1.917, 5.953, 7.885], [3.85, 1.557, 8.637], [6.113, 4.17, 6.386], [1.725, 4.019, 11.844], [6.883, 7.65, 10.056], [1.227, 3.66, 13.284], [9.724, 2.212, 10.325], [1.891, 1.73, 6.28], [5.171, 9.845, 7.566], [0.523, 4.546, 10.745], [8.015, 0.734, 7.096], [0.844, 2.901, 6.785], [8.823, 8.343, 15.66], [9.223, 9.119, 5.93], [2.683, 10.059, 7.712], [0.941, 3.118, 8.398], [0.325, 8.945, 9.648], [7.97, 8.695, 9.443], [2.395, 0.167, 6.225], [2.965, 5.102, 11.931], [1.952, 9.185, 14.677], [8.362, 2.306, 6.917], [1.608, 8.404, 10.459], [4.749, 7.971, 5.508], [0.517, 7.113, 6.047], [4.431, 6.442, 5.893], [9.447, 8.072, 9.941], [0.293, 8.938, 8.046], [1.877, 2.633, 10.898], [5.069, 9.499, 5.967], [9.687, 6.704, 19.981], [5.839, 1.47, 19.429], [8.506, -0.025, 18.033], [3.017, 8.544, 21.799], [4.134, 6.796, 22.088], [5.499, -0.207, 23.56], [1.906, 4.822, 17.867], [3.015, 5.05, 21.8], [4.132, -0.205, 22.086], [6.818, 6.981, 19.461], [9.732, 1.604, 17.935], [6.798, 8.538, 23.189], [3.017, 1.547, 21.798], [1.611, 6.928, 19.304], [8.267, 5.042, 21.8], [5.543, 1.539, 21.602], [7.942, -0.211, 23.611], [3.713, -0.135, 16.127], [8.424, 6.616, 18.299], [1.549, 8.543, 23.193], [0.544, 5.021, 19.462], [2.693, 3.297, 23.612], [5.08, 10.022, 13.778], [9.655, 3.326, 19.9], [7.942, 3.287, 23.61], [4.131, 3.298, 22.086], [7.946, 6.791, 23.617], [6.794, 1.538, 23.186], [3.134, -0.081, 18.119], [6.831, 9.984, 19.148], [4.416, 3.325, 19.984], [1.546, 1.545, 23.188], [3.138, 6.584, 18.038], [0.25, 3.296, 23.562], [8.268, 8.538, 21.799], [0.442, 8.633, 19.457], [4.436, 1.617, 18.05], [9.386, 6.79, 22.091], [9.382, 3.29, 22.087], [0.297, 8.534, 21.609], [6.797, 5.04, 23.189], [1.68, -0.242, 19.66], [5.484, 8.506, 19.538], [2.698, 6.798, 23.619], [0.556, 1.547, 19.478], [8.001, 7.221, 16.47], [8.161, 3.473, 16.066], [4.387, -0.182, 19.921], [5.545, 8.537, 21.605], [5.505, 6.791, 23.562], [3.122, 3.254, 18.435], [1.698, 3.286, 19.868], [5.5, 3.294, 23.56], [1.546, 5.046, 23.192], [4.123, 8.455, 18.051], [0.293, 1.539, 21.604], [4.331, 6.694, 19.945], [8.339, 3.28, 18.241], [5.544, 5.041, 21.604], [5.26, 3.574, 15.492], [0.294, 5.039, 21.606], [1.95, 1.637, 17.928], [9.364, 8.537, 18.222], [2.692, -0.203, 23.61], [8.266, 1.538, 21.796], [7.216, 1.582, 17.902], [0.255, 6.79, 23.567], [0.251, -0.205, 23.561], [9.626, -0.102, 19.904], [5.765, 5.022, 19.48], [4.408, 4.977, 17.965], [9.382, -0.21, 22.087], [6.904, 3.236, 19.741], [1.084, 1.113, 12.769], [-0.092, 7.934, 15.675], [7.921, 6.548, 12.11], [7.18, 4.983, 18.028], [9.724, 5.037, 17.924], [3.064, 1.539, 14.094], [9.418, 3.29, 13.126], [6.852, 3.936, 14.944], [10.219, 6.488, 11.679], [6.84, 5.728, 14.383], [8.471, 9.87, 16.061], [0.262, 5.43, 15.777], [3.486, -0.124, 14.34], [3.242, 3.7, 14.447], [9.463, 5.56, 13.898], [7.441, -0.042, 13.747]]}, "run_times": ["melt and quench of 2 cells with the learned potential PET-MAD, 64 runs (161 atoms): 1,928 to 7,036 s each on 4 vCPUs (AMD EPYC, Intel Xeon).", "r²SCAN relaxation, 127 runs (161 atoms): 103 to 718 s each on 16 vCPUs (AMD EPYC, Intel Xeon).", "HSE06 single point, 4 runs (161 atoms): 745 to 790 s each on 16 vCPUs (AMD EPYC, Intel Xeon)."]}